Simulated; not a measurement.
{"formula": "Rb2Mg(TeO3)2", "space_group": "R-3m", "property": "band gap", "method": {"name": "HSE06, without phonons or spin–orbit coupling, but for the values that name the coupling", "program": "dft", "known_error": "In our tests on crystals other than halides to which it gave 4 to 6 eV, HSE06 missed 14 measured band gaps by 0.4 eV on average, nearly always too narrow, and 28 edges of absorption by as much, either way."}, "notes": ["HSE06's band edges were sought on its k-mesh, at points where the ground state's bands lie at or near their edges, and where its own levels pointed to a narrower gap. So a place that symmetry doesn't fix is usually taken from those bands, and is only rough.", "The change that spin–orbit coupling makes to the gap is from HSE06 made self-consistent with it.", "Coordinates of k are in the reciprocal axes of the conventional cell."], "structure": {"cell": {"a": 5.843, "c": 19.674}, "sites": [["Rb", "6c", 0, 0, 0.1856], ["Mg", "3a", 0, 0, 0], ["Te", "6c", 0, 0, 0.3606], ["O", "18h", 0.1661, 0.8339, 0.5981]], "relaxed_in": "r²SCAN", "starting_structure": "a calculated one, made by putting other elements into a structure from the Materials Project or the Crystallography Open Database and relaxing it with the learned potential PET-OMat"}, "values": {"band_gap_eV": 5.13, "gap_type": "indirect", "valence_top_at": "zone-boundary point k = (0, 0.5, 1)", "conduction_bottom_at": "near k = (0.32, 0.32, 0)", "least_direct_gap_eV": 5.17, "least_direct_gap_at": "near k = (0.36, 0.34, 0.01)", "band_gap_with_spin_orbit_eV": 5.12, "least_direct_gap_with_spin_orbit_eV": 5.16}, "ground_state": {"method": "r²SCAN", "program": "dft", "energy_above_hull_meV_per_atom": 24, "band_gap_eV": 4.33, "band_gap_with_spin_orbit_eV": 4.32, "magnetic_order": "none"}, "run_times": {"this_property": ["HSE06 single point with band energies, 2 runs (11 atoms, 25 k-points): 15 s (bands at 5 k-points) and 16 s (bands at 3 k-points) on 16 vCPUs (Intel Xeon).", "HSE06+SOC single point with band energies (11 atoms, 25 k-points, bands at 3 k-points): 1.8 min on 16 vCPUs (Intel Xeon).", "Together these used 37 vCPU-minutes."]}}